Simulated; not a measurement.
{"formula": "La2Mn2Si2N", "space_group": "C2/m", "property": "plasma frequency and Fermi velocity", "method": {"name": "r²SCAN", "program": "The DFT code and BoltzTraP2 26.3.1", "known_error": "In our tests on 28 metals, its plasma frequencies missed the measured ones by 13% in the median and were mostly too high, most of all in the magnets Fe and FeSn, at 1.7 and 2.6 times the measured."}, "notes": ["BoltzTraP2 interpolated the bands from 614 irreducible k-points. The sums over the Fermi surface are at 300 K, without spin–orbit coupling. The plasma frequency is Drude's, unscreened. All electrons are taken to have one mean free path λ, which isn't calculated. Correlations that make electrons heavier are left out.", "These are the figures of the magnetic order that is given, and can change much with that order.", "The remaining notes are on the crystal's structure and ground state.", "r²SCAN can give a metal moments that are too large, or that the real one lacks, and can choose the wrong order."], "caution": "Some of these results are doubtful; see the notes after them.", "structure": {"cell": {"a": 11.27, "b": 4.085, "c": 7.304, "beta": 128.61}, "sites": [["La", "4i", 0.4382, 0, 0.7142], ["Mn", "4i", 0.1984, 0, 0.078], ["Si", "4i", 0.1458, 0, 0.6878], ["N", "2a", 0, 0, 0]], "relaxed_in": "r²SCAN", "starting_structure": "a calculated one from the Alexandria database"}, "values": {"plasma_frequency_eV": 1.29, "rms_fermi_velocity_1e5_m_per_s": 2.2, "resistivity_times_mean_free_path_1e-16_ohm_m2": 70.8, "lowest_plasma_frequency_eV": 1.05, "highest_plasma_frequency_eV": 1.55, "resistivity_times_mean_free_path_along_best_axis_1e-16_ohm_m2": 48.7, "resistivity_times_mean_free_path_along_worst_axis_1e-16_ohm_m2": 103}, "ground_state": {"method": "r²SCAN", "program": "dft", "energy_above_hull_meV_per_atom": 35, "magnetic_order": "antiferromagnetic"}, "notes_on_the_results": {"notes": ["The plasma frequency is 1.55 eV along b, 1.22 at 12° from a and 1.05 at 12° from the normal to the ab plane, with a root mean square of 1.29. On their own k-mesh, these sums have 0.25 states per eV and atom at the Fermi level.", "The resistivity times λ is 48.7 × 10⁻¹⁶ Ω m² along b, 82.3 at 9° from a and 103 at 9° from the normal to the ab plane, with a harmonic mean of 70.8.", "In this method it has few carriers, whose number rests on a slight overlap of the bands, so these figures are only rough."]}, "run_times": {"this_property": ["r²SCAN single point with band energies, 5 runs (14 atoms, 384 k-points, spin-polarised): from 37 s (bands at 85 k-points) to 76 s (bands at 614 k-points) on 16 vCPUs (AMD EPYC), summing to 4.6 min.", "BoltzTraP2, band interpolation and Boltzmann transport, 3 runs (14 atoms, 12 bands): from 3 s (85 irreducible k-points) to 5 s (614 irreducible k-points) on 4 vCPUs (AMD EPYC), summing to 12 s.", "Together these used 75 vCPU-minutes."]}}